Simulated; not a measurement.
{"formula": "CaSc2O4", "space_group": "Cmcm", "property": "spin–orbit splittings at the band edges", "method": {"name": "r²SCAN with spin–orbit coupling", "program": "dft", "known_error": "In our tests on 11 semiconductors with no atom heavier than tellurium, r²SCAN's split-off energies were typically 5% under the measured ones (in Carrier and Wei, arXiv:cond-mat/0403409), while its gaps are usually too narrow, and its spin splittings have had only one test against measurement (Sakano et al., arXiv:1205.3005)."}, "notes": ["The bands, and so the gap, were made self-consistent with spin–orbit coupling, with no atom moved.", "The crystal has an inversion, which with time reversal keeps every level twofold, so no band's spins are split.", "Coordinates of k are in the reciprocal axes of the conventional cell.", "The remaining notes are on the crystal's structure and ground state.", "The gap in r²SCAN is typically 20 to 30% too narrow, by our tests."], "values": {"r²SCAN_gap_without_the_coupling_eV": 3.32, "r²SCAN_gap_with_the_coupling_eV": 3.31, "valence_top_at": "Γ", "conduction_bottom_at": "zone-boundary point k = (0, 1, 0)", "valence_spin_splitting_meV": 0, "valence_spin_splitting_coefficient_α_eV_Å": 0, "conduction_spin_splitting_meV": 0, "conduction_spin_splitting_coefficient_α_eV_Å": 0}, "structure": {"cell": {"a": 3.111, "b": 10.277, "c": 10.363}, "sites": [["Ca", "4c", 0, 0.1121, 0.25], ["Sc", "8f", 0, 0.3663, 0.0724], ["O", "4a", 0, 0, 0], ["O", "4c", 0, 0.4505, 0.25], ["O", "8f", 0, 0.2657, 0.61]], "relaxed_in": "r²SCAN", "starting_structure": "a calculated one from the Alexandria database"}, "ground_state": {"method": "r²SCAN", "program": "dft", "energy_above_hull_meV_per_atom": 16, "magnetic_order": "none"}, "notes_on_the_results": {"notes": ["Without the coupling, neither edge is a threefold level that lies clear of the other bands, so no split-off energy is given.", "The remaining notes are on the crystal's structure and ground state.", "The crystal lies 16 meV per atom above another structure of this formula, a measured one (COD 1528585) in space group Pnma."]}, "run_times": {"this_property": ["r²SCAN+SOC single point with band energies (14 atoms, 80 k-points, with a search for the band edges over many further k-points): 14 s on 16 vCPUs (AMD EPYC)."]}}